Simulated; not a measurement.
{"formula": "Ta2NbRu3", "space_group": "Pmma", "property": "electric field gradients and quadrupole couplings", "method": {"name": "r²SCAN", "program": "dft", "known_error": "In our tests on 74 crystals, 83 quadrupole couplings of various elements lay typically 10% from the measured ones, and within 25% four times in five, though small ones can be far off."}, "notes": ["The gradients are for atoms at rest. Vzz is the tensor's principal value of largest size. A coupling is the size of eQVzz/h, for the isotope's tabulated quadrupole moment Q (Stone, IAEA, INDC(NDS)-0833, 2021). A site's number counts its element's sites in the structure's order.", "Spin–orbit coupling is left out, which can move the gradients at and beside Ta. In our tests it moved some heavy elements' by next to nothing, and Bi's in Bi₂Se₃ by over half."], "caution": "Some of these results are doubtful; see the notes after them.", "structure": {"cell": {"a": 13.634, "b": 3.048, "c": 4.545}, "sites": [["Ta", "4i", 0.0774, 0, 0.1991], ["Nb", "2e", 0.25, 0, 0.6869], ["Ru", "2f", 0.25, 0.5, 0.1819], ["Ru", "4j", 0.0928, 0.5, 0.6874]], "relaxed_in": "r²SCAN", "starting_structure": "a calculated one, made by putting other elements into a structure from the Materials Project or the Crystallography Open Database and relaxing it with the learned potential PET-OMat"}, "values": {"sites": {"Ta": {"Vzz_1e21_V_per_m2": -3.05, "asymmetry": 0.53, "isotope": "181Ta", "quadrupole_coupling_size_MHz": 234, "highest_NQR_line_MHz": 48.7}, "Nb": {"Vzz_1e21_V_per_m2": 2.13, "asymmetry": 0.48, "Vzz_axis": "along c", "isotope": "93Nb", "quadrupole_coupling_size_MHz": 16.5, "highest_NQR_line_MHz": 2.69}, "Ru1": {"Vzz_1e21_V_per_m2": 3.94, "asymmetry": 0.01, "isotope": "101Ru", "quadrupole_coupling_size_MHz": 43.9, "highest_NQR_line_MHz": 13.2}, "Ru2": {"Vzz_1e21_V_per_m2": -5.74, "asymmetry": 0.02, "isotope": "101Ru", "quadrupole_coupling_size_MHz": 63.8, "highest_NQR_line_MHz": 19.1}}}, "ground_state": {"method": "r²SCAN", "program": "dft", "energy_above_hull_meV_per_atom": 47, "magnetic_order": "none"}, "notes_on_the_results": {"notes": ["By Löwdin's projections, Nb's d orbitals hold 4.13 electrons, and dxy + dx²−y² − (dxz + dyz)/2 − dz² is +0.06, with z along the axis of Vzz. These counts move charge from anions to cations, so they compare only between sites with like neighbours, and to about 0.03 electron. A positive imbalance makes Vzz more positive, but uneven p orbitals, which aren't counted, often outweigh it.", "At Ta, Ru1 and Ru2, a coarser mesh of k-points may change the gradient by up to a quarter, or by 0.04 × 10²¹ V/m² where it is small."]}, "run_times": {"this_property": ["r²SCAN single point with electric field gradients (12 atoms, 1,056 k-points): 13 s on 16 vCPUs (AMD EPYC).", "r²SCAN single point with electric field gradients (12 atoms, 468 k-points): 41 s on 4 vCPUs (Intel Xeon).", "r²SCAN single point (12 atoms, 468 k-points): 45 s on 4 vCPUs (AMD EPYC).", "Together these used 9.2 vCPU-minutes."]}}